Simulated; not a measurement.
{"formula": "Pb4VSb3O13", "space_group": "Cm", "property": "magnetic ground state among collinear orders", "method": {"name": "r²SCAN+U (U = 1 eV on V)", "program": "dft", "known_error": "On oxides and halides with a U in our tests, it told rightly whether a magnet has a net moment or is an antiferromagnet in 158 of 184, missed measured ordered moments by 0.3 μB on average, and gave an order to 10 of 11 that really have none. Its competing phases and elements may have used any of our builds. Put on one zero, their energies agreed within 0.13 meV per atom in nine of ten, but about one magnetic run in fifty ended in another state."}, "notes": ["The moments are spins alone, and a site's is that within a sphere whose radius is about 0.4 of its atom's shortest bond.", "The values with spin–orbit coupling rest on a further run, with no atom moved and the spins started along c. All the others leave it out.", "In our tests on oxides, the gap in r²SCAN with a U missed measured ones by 0.5 eV on average, and was about as often too wide as too narrow.", "With a U, an order of the d orbitals can distort a crystal far more than it really does."], "caution": "Some of these results are doubtful; see the notes after them.", "structure": {"cell": {"a": 12.77, "b": 7.448, "c": 7.435, "beta": 124.81}, "sites": [["Pb", "2a", 0, 0, 0], ["Pb", "2a", 0.0026, 0, 0.4964], ["Pb", "4b", 0.247, 0.2472, 0.4947], ["V", "2a", 0.5005, 0, 0.9972], ["Sb", "2a", 0.5003, 0, 0.4998], ["Sb", "4b", 0.2498, 0.2506, 0.998], ["O", "2a", 0.1779, 0, 0.9251], ["O", "2a", 0.4287, 0, 0.6705], ["O", "2a", 0.5747, 0, 0.3315], ["O", "2a", 0.8197, 0, 0.0695], ["O", "2a", 0.8761, 0, 0.6209], ["O", "4b", 0.1232, 0.3036, 0.6808], ["O", "4b", 0.1278, 0.3051, 0.0699], ["O", "4b", 0.372, 0.1993, 0.9242], ["O", "4b", 0.3761, 0.1983, 0.3186]], "relaxed_in": "r²SCAN+U (U = 1 eV on V)", "starting_structure": "a guess, made by putting other elements into another crystal's structure, and relaxing or resizing it with learned potentials"}, "values": {"magnetic_order": "antiferromagnetic", "kind_of_order_is_decided_in_this_method": false, "net_moment_μB_per_formula_unit": 0.0, "site_moments_μB": {"V": [1.54, -1.54]}, "with_spin_orbit": {"sizes_of_spin_moments_μB": {"V": 1.53}}, "without_it_on_the_same_k_points": {"sizes_of_spin_moments_μB": {"V": 1.53}}, "list_of_orders": [{"order": "the ground state's order (spins opposed in all of the V–V pairs at 7.39 Å, half at 7.44 Å and none at 7.46 Å)", "energy_meV_per_magnetic_atom": -2.3}, {"order": "spins opposed in half of the V–V pairs at 7.39 Å, all at 7.44 Å and half at 7.46 Å", "energy_meV_per_magnetic_atom": -1.5}, {"order": "spins opposed in all of the V–V pairs at 7.39 Å, none at 7.44 Å and all at 7.46 Å", "energy_meV_per_magnetic_atom": -0.9}, {"order": "spins opposed in none of the V–V pairs at 7.39 Å, half at 7.44 Å and all at 7.46 Å", "energy_meV_per_magnetic_atom": -0.8}, {"order": "parallel spins", "energy_meV_per_magnetic_atom": 0}]}, "ground_state": {"method": "r²SCAN+U", "program": "dft", "energy_above_hull_meV_per_atom": 0}, "notes_on_the_results": {"notes": ["By their coarse meshes of k-points, the list's energies can be several meV off.", "The crystal's structure is within 0.1 Å of space group R3m.", "The crystal's relaxation began in space group R3m with 21 atoms in the primitive cell, and didn't keep that symmetry.", "The magnetic order is undecided, since the lowest states are too close to rank with confidence. One of them has a net moment of 2.0 μB per formula unit, and the values are for another. Spins are opposed in all of the V–V pairs at 7.39 Å and in half at 7.44 Å. With its spins parallel, the net moment is 2.00 μB per formula unit, which counts the spin outside the spheres too.", "This is the lowest state found from seven collinear starts. The list's distances and energies, per V, are from rougher runs with fewer k-points, on the structure relaxed from parallel spins. With the full k-points, and relaxed only where that promised a gain, this state lies 2.3 meV per V below parallel spins. Relaxing this order promised next to no gain, so its structure is the one to which the parallel start relaxed. The list leaves out further states, from −0.3 up.", "The electrons with a U may settle in several states, and this is the lowest that a search found in this cell. The orbitals with a U have less symmetry than the starting structure, and the atoms were free to follow. A run that starts from free atoms' orbitals, with high parallel spins, ends instead in another metallic state. That lies 16 meV per atom above the lowest state that a search of the orbitals finds, with both on a starting guess that a learned potential had relaxed and DFT hadn't."]}}